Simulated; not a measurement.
{"formula": "Mn(AsF6)2", "space_group": "P-1", "property": "band gap", "method": {"name": "HSE06, without phonons or spin–orbit coupling", "program": "dft"}, "notes": ["Whether the gap is direct is judged in the zone of the magnetic cell, which is twice as large as the crystal's primitive cell and folds its bands.", "Excitations within a partly filled d shell can absorb light far below this gap.", "The remaining notes are on the crystal's structure and ground state.", "r²SCAN+U+rVV10 can choose the wrong magnetic order, or give one to a crystal that really has none."], "structure": {"cell": {"a": 4.878, "b": 5.328, "c": 8.355, "alpha": 74.46, "beta": 90.01, "gamma": 62.47}, "sites": [["Mn", "1a", 0, 0, 0], ["As", "2i", 0.2532, 0.5111, 0.7355], ["F", "2i", -0.0179, 0.7287, 0.5638], ["F", "2i", -0.0009, 0.7194, 0.8615], ["F", "2i", 0.0724, 0.2804, 0.7907], ["F", "2i", 0.4289, 0.7271, 0.714], ["F", "2i", 0.4888, 0.7264, 0.3593], ["F", "2i", 0.4906, 0.7249, 0.067]], "relaxed_in": "r²SCAN+U+rVV10 (U = 1.7 eV on Mn)", "starting_structure": "a guess, made by putting other elements into another crystal's structure, and relaxing or resizing it with learned potentials"}, "values": {"band_gap_eV": 5.43, "gap_type": "direct", "least_direct_gap_eV": 5.43, "sizes_of_the_largest_moments_within_atomic_spheres_μB": {"Mn": 4.3}}, "ground_state": {"method": "r²SCAN+U+rVV10", "program": "dft", "energy_above_hull_meV_per_atom": 0, "band_gap_eV": 4.18, "magnetic_order": "antiferromagnetic"}, "notes_on_the_results": {"on_the_method": {"known_error": "We have no test on such salts of divalent manganese, and in our tests on ten ionic halides without moments, to which it gave 4 to 6 eV, HSE06 was 1.1 to 2.6 eV narrower than the measured band gap."}}, "run_times": {"this_property": ["HSE06 single point with band energies (30 atoms, 18 k-points, bands at 7 k-points, spin-polarised): 59 s on 16 vCPUs (AMD EPYC)."]}}